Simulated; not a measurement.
{"formula": "PdTeIBr", "space_group": "P-1", "property": "refractive index and optical absorption", "method": {"name": "r²SCAN+rVV10 by independent particles, moved to HSE06's gap, without excitons, local fields, phonons or spin–orbit coupling", "program": "dft", "known_error": "In our tests on 54 crystals with direct gaps over 1.2 eV, it missed the refractive index measured below the gap by 3% on average, while Abbe numbers were about a quarter too high, and absorption near the edge was often only half the measured."}, "notes": ["Local fields would lower the index and the absorption most for light polarised perpendicular to its layers. In our tests on four layered semiconductors, that index less the one within the layers was 0.2 to 0.6 too high, so a large birefringence may be half the real one, and a small one many times too small or of the wrong sign. If p, d or f levels of Te and I form a band edge, spin–orbit coupling mixes them, which can brighten a weak or forbidden transition, though not one that parity forbids, and can shrink the spread between polarisations.", "The onsets share the error of HSE06's gap. In our tests on nine compounds of Pd, Pt or Ir without moments, none an oxide, fluoride or chloride, HSE06 missed the measured gap by 0.3 eV on average, either way.", "Coordinates of k are in the reciprocal axes of the conventional cell."], "caution": "The crystal's structure or ground state is in some doubt; see the notes after the results.", "structure": {"cell": {"a": 4.112, "b": 6.991, "c": 8.647, "alpha": 69.56, "beta": 84.43, "gamma": 86.17}, "sites": [["Pd", "2i", 0.2455, 0.2534, 0.488], ["Te", "2i", 0.3084, 0.989, 0.3373], ["I", "2i", 0.1848, 0.4699, 0.7005], ["Br", "2i", 0.3012, 0.8062, 0.9242]], "relaxed_in": "r²SCAN+rVV10", "starting_structure": "a calculated one, made by putting other elements into a structure from the Materials Project or the Crystallography Open Database and relaxing it with the learned potential PET-OMat"}, "values": {"refractive_index_at_long_wavelengths": 3.68, "electronic_permittivity": 13.5, "refractive_index_at_589_nm": 4.45, "refractive_index_at_589_nm_by_polarisation": {"at 19° from a": 4.11, "at 28° from c": 4.41, "at 51° from b": 4.93}, "birefringence_at_long_wavelengths": 0.884, "birefringence_at_589_nm": 0.823, "abbe_number": null, "onset_of_direct_absorption_at_1_per_μm_eV": 1.27, "onset_above_band_gap_eV": 0.42, "onset_of_direct_absorption_at_10_per_μm_eV": 1.51, "direct_absorption_at_589_nm_per_μm": 43, "efficiency_of_an_ideal_solar_cell_0.5_μm_thick_by_direct_absorption_percent": 18.7}, "ground_state": {"method": "r²SCAN+rVV10", "program": "dft", "energy_above_hull_meV_per_atom": 7, "magnetic_order": "none"}, "notes_on_the_results": {"notes": ["Every transition is moved up by 0.41 eV, which makes the least direct gap 1.26 eV, as in HSE06. The band gap in HSE06 is 0.85 eV, and without phonons nothing is absorbed between the two.", "The transition across r²SCAN+rVV10's least direct gap, at a point near k = (−0.47, 0.03, 0.05), is weak: its Kane energy 2|p|²/m is 0.06 eV, as a mean over polarisations. The first transition at that point whose mean Kane energy is 1 eV or more lies 0.21 eV higher.", "Some polarisation reaches 1 per μm at 1.26 eV, and at 1.45 eV all of them do, a spread of 0.19 eV. The first polarisation lies at 22° from a and the last at 17° from c, 89° apart.", "Up to 8 eV, the mean ε₂, smoothed by 0.1 eV, has peaks of 21 at 2.3 eV and 5.4 at 6.9 eV.", "Light of 589 nm lies above the direct gap, so the index there is the real part of a complex one, which we haven't tested and which can change fast with the wavelength. The mean index doesn't rise from 656 nm to 486, where it is 4.73 and 3.66, so it has no Abbe number.", "Sunlight (AM1.5G) offers 52.4 mA/cm² above the band gap of 0.85 eV, of which a film 500 nm thick on a mirror, with no reflection at its front, absorbs 36.8 by direct transitions. With only the radiative loss of a perfect absorber with that gap, a film's efficiency would be 18.7%. With so indirect a gap a real film also absorbs with a phonon's help, as silicon does, and could be far more efficient.", "Spin–orbit coupling, which is left out, narrows the band gap by 0.09 eV, but hardly changes the least direct one.", "The remaining notes are on the crystal's structure and ground state.", "In r²SCAN+rVV10, a gap as narrow as this crystal's is often half the real one, or less."]}, "run_times": {"this_property": ["HSE06 single point with band energies (8 atoms, 72 k-points, bands at 10 k-points): 28 s on 16 vCPUs (AMD EPYC).", "HSE06 single point (8 atoms, 72 k-points): 21 s on 16 vCPUs (AMD EPYC).", "r²SCAN+rVV10 single point with independent-particle optics (8 atoms, 160 k-points, 80-point k-mesh for the optics, 110 bands, k·p interpolation between the k-points): 36 s on 16 vCPUs (AMD EPYC).", "r²SCAN+rVV10 single point with independent-particle optics (8 atoms, 160 k-points, 1 k-point for the optics, 24 empty bands): 21 s on 16 vCPUs (AMD EPYC).", "Together these used 28 vCPU-minutes."]}}